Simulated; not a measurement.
{"formula": "HeAs2O3", "space_group": "Fd-3m", "property": "spin–orbit splittings at the band edges", "method": {"name": "r²SCAN with spin–orbit coupling", "program": "dft", "known_error": "In our tests on 11 semiconductors with no atom heavier than tellurium, r²SCAN's split-off energies were typically 5% under the measured ones (in Carrier and Wei, arXiv:cond-mat/0403409), while its gaps are usually too narrow, and its spin splittings have had only one test against measurement (Sakano et al., arXiv:1205.3005)."}, "notes": ["The bands, and so the gap, were made self-consistent with spin–orbit coupling, with no atom moved.", "The crystal has an inversion, which with time reversal keeps every level twofold, so no band's spins are split.", "The remaining notes are on the crystal's structure and ground state.", "In a crystal of molecules, the gap in r²SCAN+rVV10 was typically 35 to 45% narrower than by G₀W₀ in our tests."], "values": {"r²SCAN_gap_without_the_coupling_eV": 4.45, "r²SCAN_gap_with_the_coupling_eV": 4.44, "valence_top_at": "X", "conduction_bottom_at": "Γ", "valence_spin_splitting_meV": 0, "valence_spin_splitting_coefficient_α_eV_Å": 0, "conduction_spin_splitting_meV": 0, "conduction_spin_splitting_coefficient_α_eV_Å": 0}, "structure": {"origin_choice": 2, "cell": {"a": 11.184}, "sites": [["He", "16c", 0, 0, 0], ["As", "32e", 0.2728, 0.2728, 0.2728], ["O", "48f", 0.4519, 0.125, 0.125]], "relaxed_in": "r²SCAN+rVV10", "starting_structure": "a calculated one from the Materials Cloud three-dimensional crystals database, as copied in the data set Massive Atomic Diversity"}, "ground_state": {"method": "r²SCAN+rVV10", "program": "dft", "energy_above_hull_meV_per_atom": 14, "magnetic_order": "none"}, "notes_on_the_results": {"notes": ["Without the coupling, neither edge is a threefold level that lies clear of the other bands, so no split-off energy is given."]}, "run_times": {"this_property": ["r²SCAN single point, 2 runs (24 atoms): 10 s (5×5×5 k-mesh) and 24 s (3×3×3 k-mesh) on 4 vCPUs.", "r²SCAN single point with band energies, 2 runs (24 atoms, 3×3×3 k-mesh): 8 s (bands at 5 k-points) and 51 s (bands at 21 k-points) on 4 vCPUs.", "r²SCAN+SOC single point with band energies (24 atoms, 3×3×3 k-mesh, with a search for the band edges over many further k-points): 9 s on 16 vCPUs (AMD EPYC).", "Together these used 8.6 vCPU-minutes."]}}